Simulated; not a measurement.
{"formula": "AgNO3", "space_group": "R3c", "property": "elastic stiffness", "method": {"name": "r²SCAN, from the stresses under strains of about 1% with the atoms relaxed, at 0 K", "program": "dft", "known_error": "In our tests of r²SCAN on semiconductors and insulators without moments, the bulk modulus was typically 6% from the measured one (167 crystals), and the shear modulus 4%, mostly too high (57)."}, "notes": ["The constants are the independent ones, in Voigt's notation, with x along a and y in the plane of a and b.", "The first three moduli are a polycrystal's, as Hill's means of Reuss's and Voigt's bounds, and they give the sound speeds and the Debye temperature. The hydrostatic bulk modulus is a single crystal's, in the limit of zero pressure. The minimum conductivity is Cahill's estimate of what vibrations alone would carry in the same solid fully disordered, at high temperature, and isn't the crystal's.", "An elastically stable crystal can still have unstable vibrations.", "The remaining notes are on the crystal's structure and ground state.", "r²SCAN puts Cu's and Ag's filled d levels too high, so such a compound's gap is typically 0.8 to 1.5 eV too narrow, and can close."], "caution": "Some of these results are doubtful; see the notes after them.", "values": {"bulk_modulus_GPa": 32.4, "shear_modulus_GPa": 7.9, "young_modulus_GPa": 21.9, "poisson_ratio": 0.39, "elastically_stable": true, "elastic_constants_GPa": {"C11": 64.2, "C12": 41.7, "C13": 21.7, "C33": 29.9, "C44": 6.0, "C14": 4.3}, "density_g_per_cm3": 4.49, "hydrostatic_bulk_modulus_GPa": 28.2, "bulk_modulus_bounds_GPa": [28.2, 36.5], "shear_modulus_bounds_GPa": [6.2, 9.5], "universal_anisotropy_index": 2.9, "bulk_over_shear_modulus": 4.11, "young_moduli_along_x_y_z_GPa": [26.8, 26.8, 21.0], "linear_compressibilities_along_x_y_z_per_TPa": [3.69, 3.69, 28.1], "longitudinal_sound_speed_km_per_s": 3.09, "transverse_sound_speed_km_per_s": 1.33, "mean_sound_speed_km_per_s": 1.5, "debye_temperature_K": 192, "minimum_lattice_thermal_conductivity_W_per_m_K": 0.59}, "measured": ["Measured on AgNO3 (Pbca): bulk modulus 28.8 GPa.", "Measured on AgNO3 (Pbca): density 4.4 g/cm³ (298 K).", "Measured on AgNO3 (orthorhombic, Pbca): density 4352 kg/m³ (293 K).", "Measured on AgNO3 (Pbca): density 4.352 g/cm³ (given as specific gravity)."], "structure": {"cell": {"a": 5.155, "c": 16.389}, "sites": [["Ag", "6a", 0, 0, 0], ["N", "6a", 0, 0, 0.2246], ["O", "18b", 0.1264, 0.398, 0.3906]], "relaxed_in": "r²SCAN", "starting_structure": "a calculated one from the Materials Project"}, "ground_state": {"method": "r²SCAN", "program": "dft", "energy_above_hull_meV_per_atom": 0, "magnetic_order": "none"}, "notes_on_the_results": {"notes": ["The crystal is so anisotropic that its polycrystal's shear modulus, and what follows from that, is only a rough guide."]}, "run_times": {"this_property": ["r²SCAN relaxation in a fixed cell for the elastic constants, 4 runs (10 atoms, 196 k-points): from 27 s (6 steps) to 35 s (8 steps) on 16 vCPUs, summing to 2.2 min.", "r²SCAN relaxation in a fixed cell for the elastic constants (10 atoms, 196 k-points, 1 step): 25 s on 4 vCPUs (Intel Xeon).", "Together these used 37 vCPU-minutes."]}}